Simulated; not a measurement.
{"formula": "Ti2C", "space_group": "Fd-3m", "property": "Bader charges", "method": {"name": "r²SCAN, with Bader's analysis of the density", "program": "our DFT code", "known_error": "In our tests on over 100 crystals, our DFT code's and VASP's mean charges of an element differed by 0.01 e in the median, and by about 0.3 e at most, in perchlorates, where our DFT code's match a calculation with all the electrons."}, "notes": ["A Bader charge is not an oxidation state: in a salt it's usually smaller, and in an alloy it also counts how the atoms share the space.", "Our own script averages the atoms' charges, and gives any maximum of the density on a bond between two like atoms of a non-metal or metalloid to those atoms.", "Electrons between the atoms, as in an electride, count as an atom's unless the density has a maximum there."], "values": {"mean_charges_e": {"Ti": 1.1, "C": -2.2}, "mean_basin_volumes_Å3": {"Ti": 13.2, "C": 13.7}}, "structure": {"origin_choice": 2, "cell": {"a": 8.621}, "sites": [["Ti", "32e", 0.2437, 0.2437, 0.2437], ["C", "16c", 0, 0, 0]], "relaxed_in": "r²SCAN", "starting_structure": "a calculated one from the Materials Project"}, "ground_state": {"method": "r²SCAN", "program": "our DFT code", "energy_above_hull_meV_per_atom": 5, "magnetic_order": "none"}, "run_times": {"this_property": ["Our DFT code, r²SCAN single point with Bader charges (12 atoms, 8×8×8 k-mesh): 10 s on 4 vCPUs (AMD EPYC)."]}}